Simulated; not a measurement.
{"material": "amorphous Ge₃₅As₃₃Se₃₂", "nominal_atomic_percent": {"As": 33.0, "Ge": 35.0, "Se": 32.0}, "how_its_cells_were_made": "A learned potential (a NEP) cooled 6 melts of about 100 atoms (starting temperature 1200 K) at 0.7 K/ps, under 0.3 GPa, and another, PET-MAD, annealed them. VASP, in r²SCAN+rVV10 without spin, then relaxed each glass's atoms and volume at 0 K. The melts were cooled under a load, which was chosen to bring six trial glasses near their measured densities. So fast a quench leaves more disorder than a real glass has, and the composition may really crystallise or unmix.", "cell": "Number 3 of 6. One cell's values scatter about the glass's.", "atoms_in_the_cell": {"As": 32, "Ge": 34, "Se": 31}, "structure": {"method": "A learned potential's quench, last relaxed in r²SCAN+rVV10 by our DFT code.", "cubic_cell_side_angstrom": 13.603, "positions_angstrom": {"As": [[7.25, 6.32, 13.07], [9.49, 11.63, 1.23], [6.19, 10.88, 3.54], [10.3, 5.26, 5.07], [12.8, 6.48, 2.73], [11.33, 5.68, 0.98], [0.08, 3.03, 2.72], [10.39, 10.91, 9.21], [9.15, 7.95, 2.91], [10.88, 9.8, 0.24], [5.71, 6.94, 1.32], [8.06, 3.99, 2.2], [6.37, 7.42, 9.31], [7.4, 2.72, 4.19], [8.47, 3.97, 6.04], [8.24, 9.81, 11.93], [11.52, 1.93, 2.47], [4.76, 13.0, 11.94], [10.27, 8.81, 7.88], [7.2, 13.4, 12.01], [9.68, 7.63, 0.57], [4.32, 9.38, 11.94], [5.45, 1.39, 1.87], [12.29, 9.98, 2.23], [6.85, 5.8, 5.66], [10.7, 8.72, 10.32], [5.46, 10.75, 1.22], [7.98, 11.15, 9.91], [6.31, 13.26, 4.21], [11.46, 8.26, 3.86], [8.42, 0.56, 3.4], [6.11, 4.75, 11.57]], "Ge": [[8.2, 4.07, 10.56], [13.48, 2.6, 5.19], [12.04, 0.7, 4.67], [3.98, 9.63, 6.44], [5.61, 3.0, 13.27], [0.09, 2.27, 9.74], [3.59, 5.07, 10.21], [2.5, 7.85, 3.84], [10.39, 4.2, 2.82], [7.43, 11.46, 13.54], [6.46, 8.16, 11.69], [5.99, 2.22, 8.24], [6.85, 12.59, 6.56], [11.1, 5.41, 9.85], [8.57, 10.41, 3.12], [4.52, 12.99, 0.8], [11.36, 1.01, 12.79], [12.07, 4.21, 6.35], [7.86, 9.18, 8.47], [5.06, 4.01, 5.91], [4.55, 4.74, 1.14], [4.08, 4.38, 3.55], [4.01, 1.71, 11.92], [0.13, 8.26, 1.28], [2.02, 2.55, 13.17], [12.94, 9.57, 10.99], [1.51, 4.78, 7.63], [9.86, 13.27, 5.18], [2.84, 7.81, 10.61], [13.09, 12.11, 11.47], [2.07, 11.49, 8.69], [7.23, 6.09, 3.18], [1.75, 1.47, 1.77], [1.06, 11.43, 5.37]], "Se": [[3.46, 1.92, 3.43], [0.03, 7.78, 12.52], [7.93, 1.91, 9.73], [10.06, 10.89, 4.94], [13.35, 2.74, 12.36], [6.69, 10.08, 6.53], [4.7, 8.11, 4.55], [1.07, 9.18, 9.34], [11.42, 3.16, 8.44], [1.61, 2.5, 6.83], [1.95, 5.5, 3.87], [2.45, 8.65, 1.61], [10.2, 4.12, 11.81], [3.39, 11.72, 5.14], [8.92, 13.52, 7.32], [12.66, 12.69, 0.1], [3.83, 2.47, 9.65], [5.26, 13.44, 8.08], [2.52, 4.95, 13.4], [11.52, 0.01, 10.45], [3.69, 5.69, 7.55], [0.01, 12.08, 7.37], [1.66, 12.72, 10.81], [8.69, 5.75, 8.94], [4.56, 9.32, 9.48], [0.85, 8.97, 5.27], [13.53, 12.71, 3.68], [2.23, 12.75, 1.38], [7.62, 1.63, 13.55], [13.38, 6.13, 6.77], [0.96, 4.76, 9.95]]}}, "density": {"method": "The volume that VASP's r²SCAN+rVV10 gave after the learned potential's quench.", "known_error": "It was about 4% under the measured density in 32 chalcogenide glasses and films.", "g_per_cm3": 4.83}, "thermal_conductivity": {"method": "Calculated by the harmonic theory of Allen and Feldman, in r²SCAN+rVV10 without spin, by our plane-wave PAW DFT code. That relaxed the cell's atoms again at its volume, to 0.003 eV/Å, and found its force constants by perturbation theory, at 300 eV and Γ. They were interpolated to 4×4×4 wavevectors, with the long-ranged forces of the Born charges. A mode's diffusivity sums its couplings to the others by the heat flux, and we gave that sum's delta function a Gaussian's standard deviation of 0.48 meV, which is four spacings of the lower half of the modes. The modes have Bose–Einstein statistics, and the structure is frozen at every temperature. Anharmonicity, the long free paths of sound waves, any electrons' heat and a film's interfaces are left out.", "known_error": "It usually reads low, and it failed its check on changes. For about 35 chalcogenide glasses and films at room temperature, it gave a median of about 0.75 of the measured value, and 0.6 to 1.15 for eight in ten. Most bulk selenides read about 0.7, as did Ge₂Sb₂Te₅, the best-measured film, while one laboratory's films and two Te-rich glasses mostly read high. It followed the changes among bulk Ge–Ga–Se glasses, but among like tellurides it did worse than assuming none. Other temperatures are unchecked, and many such glasses soften or crystallise below 600 K.", "at_300_k_w_per_m_k": 0.198, "along_x_y_and_z_at_300_k_w_per_m_k": [0.223, 0.185, 0.185], "by_temperature_w_per_m_k": {"100 K": 0.174, "150 K": 0.187, "200 K": 0.193, "250 K": 0.196, "300 K": 0.198, "400 K": 0.199, "500 K": 0.2, "600 K": 0.201}}, "dielectric_response": {"method": "Perturbation theory in r²SCAN+rVV10 by our DFT code, on one shifted k-point, with the ions' part from the harmonic modes at Γ. One soft mode can dominate that part in a cell.", "known_error": "These weren't checked against measurements, and defect levels in a quenched cell's gap can inflate them. In 99 chalcogenide cells the electronic constant was a median 6% above that of a method in VASP, and the static one 9%. In this cell, the program warned that the k-points may be too few for this response.", "electronic_dielectric_constant": 12.5, "static_dielectric_constant": 23.5, "mean_born_charges_e": {"As": -0.22, "Ge": 2.07, "Se": -2.04}}, "run_times": ["r²SCAN+rVV10 relaxation, perturbation theory with a field and Allen–Feldman sums in our DFT code (97 atoms): 875 s on 16 vCPUs (AMD EPYC)."]}